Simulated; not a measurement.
{"formula": "RbNa2BO3", "space_group": "Pmmn", "property": "point defect", "of": {"defect": "interstitial Na"}, "method": {"name": "r²SCAN supercell at one k-point, searched from several starting structures in PBEsol, corrected for its size, and set against HSE06's band edges", "program": "VASP 6.6.1, with our DFT code for the band edges and the permittivity, and pydefect 0.10.1 for the correction"}, "notes": ["Charges from +1 to −1 were calculated, in a supercell of 56 atoms whose images lie 10.0 Å apart. There, at one mean-value k-point, away from Γ, VASP relaxed six defect structures with PBEsol, and then, with r²SCAN, the best at each charge that the defect held. A relaxation stops, often at its first step in the second functional, once it is predicted to gain under 4 meV more in the first or 8 meV in the second, and that gain is counted. One that runs out of steps may have up to 50 meV left. The size correction (after Kumagai and Oba) uses a static permittivity of 6.0 to 7.1 by axis.", "Only its likeliest places were calculated, so a lower one may have been missed. Only the nearest neighbours are listed, so longer bonds may be left out. HSE06 often makes so wide a gap too narrow, by a few tenths of an eV or, in the widest, by over 2 eV, so levels may lie further from one edge or both than is given, and one just inside the true gap may be missed. The edges' error also passes into the formation energies of charged states, and of those with a shallow or localised carrier.", "The remaining notes are on the crystal's structure and ground state.", "The gap in r²SCAN is typically 20 to 30% too narrow, by our tests."], "structure": {"origin_choice": 2, "cell": {"a": 5.668, "b": 6.084, "c": 5.526}, "sites": [["Rb", "2a", 0.25, 0.25, 0.1104], ["Na", "4e", 0.25, 0.5187, 0.6343], ["B", "2b", 0.25, 0.75, 0.2133], ["O", "2b", 0.25, 0.75, 0.9639], ["O", "4f", 0.5398, 0.25, 0.655]], "relaxed_in": "r²SCAN", "starting_structure": "a measured one from the Crystallography Open Database"}, "values": {"host_band_gap_eV": 4.85, "stable_charges": [1, 0], "transition_levels": [{"charges": "+1/0", "above_valence_band_eV": 4.7, "below_conduction_band_eV": 0.15, "kind": "shallow donor"}], "formation_energy_with_fermi_level_at_valence_band_top_eV": {"+1": -1.29, "0": 3.41}, "formation_energy_with_fermi_level_in_mid_gap_eV": 1.13, "growth_for_these_energies": {"favours_the_defect": "most", "chemical_potentials_from_elements_at_0_K_eV": {"Na": -0.01}, "in_equilibrium_with": ["elemental Rb", "solid Na₃BO₃ from the Materials Project"]}, "opposite_growth": {"chemical_potentials_from_elements_at_0_K_eV": {"Na": -2.06}, "in_equilibrium_with": ["O₂ gas at 1000 K and 1 bar", "solid RbBO₂ from the Materials Project"], "adds_to_formation_energy_eV": 2.05}}, "ground_state": {"method": "r²SCAN", "program": "our DFT code", "energy_above_hull_meV_per_atom": 0, "magnetic_order": "none"}, "notes_on_the_results": {"notes": ["Aligned by the mean electrostatic potential, HSE06's valence-band top lies 0.83 eV below r²SCAN's, and its conduction-band bottom 0.16 eV above r²SCAN's, whose gap is 3.86 eV with the supercell's settings. Unless it is said below, a deep level stays put while those edges move, so its depth changes by that edge's shift.", "The level (+1/0) is shallow: no deeper state of its electron was found by a search that began in PBEsol, and a hydrogen-like model with a calculated band mass of 0.46 free-electron masses binds it by roughly 0.15 eV.", "At a charge of +1, it has 4 O at 2.15 to 2.29 Å and 2 B at 2.42 Å.", "From its element at 0 K, whatever else that would form, it costs 0.01 eV less.", "O₂ is taken as no richer than at 1000 K and 1 bar, and all else is at 0 K. With the Fermi level less than 1.29 eV above the valence-band top its energy is below zero, so it would form until it had pushed the Fermi level back."], "on_the_method": {"known_error": "This sort of defect wasn't checked systematically, but donors' levels deeper than 0.1 eV were 0.4 eV from measured ones on average, and anion vacancies' 0.6 eV; formation energies were 0.5 eV off for Schottky and Frenkel pairs, nearly all in halides, and a like calculation of neutral oxygen vacancies was 0.8 eV off."}}, "run_times": {"this_property": ["Our DFT code, r²SCAN single point (14 atoms, 54 k-points): 8 s on 4 vCPUs (AMD EPYC).", "Our DFT code, HSE06 single point (14 atoms, 36 k-points): 22 s on 16 vCPUs (AMD EPYC).", "Our DFT code, r²SCAN single point with band energies (14 atoms, 108 k-points, bands at 4 k-points): 9 s on 4 vCPUs (AMD EPYC).", "Our DFT code, r²SCAN DFPT Γ-point phonons, permittivity and Born charges with their ground state (14 atoms, 54 k-points, further k-points of its own for the field's response): 25 s on 16 vCPUs (AMD EPYC).", "pydefect, finite-size charge corrections, 7 runs: 2 to 3 s each on 4 vCPUs (AMD EPYC), summing to 16 s.", "Its runs, timed or not, include those on the perfect crystal, and any on an element, but not those behind its hull of competing phases."]}}